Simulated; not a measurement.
{"formula": "Mn2Am3Sb3O14", "space_group": "R-3m", "property": "effective masses", "method": {"name": "r²SCAN+U without spin–orbit coupling or phonons, as the bare bands' conductivity masses, averaged over each edge's carriers at 300 K", "program": "The DFT code and BoltzTraP2 26.3.1"}, "notes": ["A carrier's mass is the harmonic mean over directions.", "The distance to the next band is the least at one k-point, among the states within 0.1 eV of the edge.", "A density-of-states mass is that of one band with both spins which would hold as many carriers.", "The moments are held in their order, which a real crystal may have lost at 300 K. Another order, even of nearly the same energy, can halve or double a heavy mass.", "These masses can depend strongly on the U, and with the same U two codes differed by a quarter in one of our tests. Real carriers in such a crystal may hop as small polarons, which are left out.", "In reality an actinide's 5f bands are much changed by spin–orbit coupling and by correlation, which are left out, so the figures for any edge that is made of them are only a rough guide.", "Coordinates of k are in the reciprocal axes of the conventional cell.", "The remaining notes are on the crystal's structure and ground state.", "Nearly all the compounds of Am from which the hull is built are copies of like elements' compounds, so a missing competing phase is likelier than usual.", "A partly filled 5f shell has several states in r²SCAN, and a calculation can end in one that is up to 0.1 eV per atom above the lowest, with another gap and another ranking of the magnetic orders. In our tests against measurement, r²SCAN bound trivalent americium too weakly, by about 0.8 eV for each Am atom, and tetravalent by 0.4. So it can make americium divalent where it really isn't.", "The ground state's moments on americium are the spins alone, without the orbital moments that spin–orbit coupling brings. In trivalent americium, the usual kind, the orbital moment cancels the spin, so americium may really have no moment.", "r²SCAN puts the filled 5f levels of americium too high and the empty ones too low, so the real gap may be much wider than r²SCAN's, as it was by 1.5 to 2 eV in our tests of three dioxides.", "The ground state's two gaps alone don't show whether spin–orbit coupling has inverted the bands.", "With spin–orbit coupling a gap in r²SCAN+U is usually too narrow, unless the bands are inverted, so it needn't be nearer the real one than the gap without.", "r²SCAN+U can choose the wrong magnetic order, or give one to a crystal that really has none."], "caution": "Some of these results are doubtful; see the notes after them.", "values": {"electron_mass_mₑ": 5.5, "electron_masses_by_direction_mₑ": {"in the ab plane": 6.6, "along c": 4.2}, "electron_density_of_states_mass_mₑ": 5.6, "effective_density_of_conduction_states_at_300_K_per_cm3": 3.3e+20, "conduction_bottom_at": "zone-boundary point k = (0.5, 0, 0.5)", "distance_to_the_next_conduction_band_of_its_spin_eV": 0.0, "distance_to_the_conduction_bottom_of_the_other_spin_eV": 0.33, "hole_mass_mₑ": 4.3, "hole_masses_by_direction_mₑ": {"in the ab plane": 2.9, "along c": 45}, "hole_density_of_states_mass_mₑ": 5.3, "effective_density_of_valence_states_at_300_K_per_cm3": 3e+20, "valence_top_at": "zone-boundary point k = (0, 0, 1.5)", "distance_to_the_next_valence_band_of_its_spin_eV": 0.0, "distance_to_the_valence_top_of_the_other_spin_eV": 1.5}, "structure": {"cell": {"a": 7.484, "c": 17.581}, "sites": [["Mn", "3a", 0, 0, 0], ["Mn", "3b", 0, 0, 0.5], ["Am", "9d", 0.5, 0, 0.5], ["Sb", "9e", 0.5, 0, 0], ["O", "6c", 0, 0, 0.1158], ["O", "18h", 0.133, 0.867, 0.6854], ["O", "18h", 0.1491, 0.8509, 0.4433]], "relaxed_in": "r²SCAN+U (U = 1.7 eV on Mn)", "starting_structure": "a guess, made by putting other elements into another crystal's structure, with its cell estimated from like compounds, by learned potentials and a fit to DFT's volumes"}, "ground_state": {"method": "r²SCAN+U", "program": "dft", "energy_above_hull_meV_per_atom": 0, "magnetic_order": "ferrimagnetic"}, "notes_on_the_results": {"notes": ["Spin–orbit coupling, which is left out, takes much of r²SCAN+U's gap, so the real masses may be far from these, and even several times lighter.", "Two bands of one spin meet at the valence top, to within 5 meV.", "HSE06 puts the conduction bottom at Γ, so the electrons' masses may differ from these.", "HSE06 puts the valence top at zone-boundary point k = (0.5, 0, 0.5), so the holes' masses may differ from these.", "The gap of these bands, 0.55 eV, is well under HSE06's, 2.20, so their edges may be other states than the real ones, or have other shapes.", "The real crystal may be a metal, without these band edges."], "on_the_method": {"known_error": "We have no test on magnets or on bands as narrow as its electrons' and holes', whose masses depend strongly on the functional and the U, and whose real carriers often hop as small polarons."}}, "run_times": {"this_property": ["r²SCAN+U single point with band energies, 6 runs (22 atoms, 196 k-points, spin-polarised): from 38 s (bands at 1 k-point) to 5.8 min (bands at 320 k-points) on 16 vCPUs, summing to 13 min.", "BoltzTraP2, band interpolation and Boltzmann transport (22 atoms, 10 bands, 255 irreducible k-points): 5 s on 4 vCPUs (Intel Xeon).", "Together these used 3.5 vCPU-hours."]}}